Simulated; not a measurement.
{"formula": "NiUS3", "space_group": "Pnma", "property": "magnetic ground state among collinear orders", "method": {"name": "r²SCAN", "program": "dft", "known_error": "On compounds of Ce, Yb and the actinides in our tests, it told rightly whether a magnet has a net moment or is an antiferromagnet in 29 of 41, and gave moments to 30 of 43 that have no magnetic order."}, "notes": ["The moments are spins alone, and a site's is that within a sphere whose radius is about 0.4 of its atom's shortest bond.", "A label such as S2 counts that element's sites, in the structure's order.", "The values with spin–orbit coupling rest on a further run, with no atom moved and the spins started along c. All the others leave it out.", "The polarisation is averaged over about 0.1 eV.", "A partly filled 5f shell has several states in r²SCAN, and a calculation can end in one that is up to 0.1 eV per atom above the lowest, with another gap and another ranking of the magnetic orders.", "The moments on uranium are the spins alone, without the orbital moment, which opposes the spin and is usually as large or larger. The real moments on uranium, and their order, may be quite different, or they may vanish.", "r²SCAN can give a metal moments that are too large, or that the real one lacks, and can choose the wrong order."], "caution": "Some of these results are doubtful; see the notes after them.", "values": {"magnetic_order": "ferromagnetic", "kind_of_order_is_decided_in_this_method": true, "net_moment_μB_per_formula_unit": 2.0, "magnetisation_T": 0.25, "site_moments_μB": {"U": 1.92, "S2": -0.05}, "spin_polarisation_at_fermi_level_percent": 72, "whole_band_gap_of_the_insulating_spin_eV": 0.41, "with_spin_orbit": {"sizes_of_spin_moments_μB": {"U": 1.78}, "net_spin_moment_μB_per_formula_unit": 1.88}, "without_it_on_the_same_k_points": {"sizes_of_spin_moments_μB": {"U": 1.92}, "net_spin_moment_μB_per_formula_unit": 2.0}, "list_of_orders": [{"order": "parallel spins", "energy_meV_per_magnetic_atom": 0}, {"order": "spins opposed in none of the U–U pairs at 4.38 Å, half at 4.62 Å, none at 5.33 Å, half at 5.44 Å and none at 5.91 Å", "energy_meV_per_magnetic_atom": 4.5}, {"order": "spins opposed in none of the U–U pairs at 4.38 Å, half at 4.62 Å, all at 5.33 Å, half at 5.44 Å and all at 5.91 Å", "energy_meV_per_magnetic_atom": 7.3}, {"order": "spins opposed in none of the U–U pairs at 4.38 Å, all at 4.62 Å, none at 5.33 Å, all at 5.44 Å and none at 5.91 Å", "energy_meV_per_magnetic_atom": 8.9}, {"order": "spins opposed in all of the U–U pairs at 4.38 Å, none at 4.62 Å, all at 5.33 Å, all at 5.44 Å and none at 5.91 Å", "energy_meV_per_magnetic_atom": 14.0}]}, "structure": {"cell": {"a": 7.602, "b": 8.297, "c": 5.91}, "sites": [["Ni", "4a", 0, 0, 0], ["U", "4c", 0.1243, 0.25, 0.4344], ["S", "4c", 0.4581, 0.25, 0.6335], ["S", "8d", 0.1539, 0.5494, 0.6854]], "relaxed_in": "r²SCAN", "starting_structure": "a calculated one from the Materials Project"}, "ground_state": {"method": "r²SCAN", "program": "dft", "energy_above_hull_meV_per_atom": 29}, "notes_on_the_results": {"notes": ["By their coarse meshes of k-points, the list's energies can be several meV off.", "The pairs that S bridges at over 140° are U–S–U at 5.33 Å (141°) and 5.44 Å (146°).", "This is the lowest state found from 13 collinear starts. The list's distances and energies, per U, are from rougher runs with fewer k-points, on the structure relaxed from parallel spins. With the full k-points, and relaxed only where that promised a gain, the best other state lies 4.5 meV per U higher. The list leaves out further states, from +8.9 up.", "It is a half-metal, with its gap in the minority spin. The polarisation's average reaches an edge of that gap, so the polarisation isn't a half-metal's 100% in the other spin, and the crystal may only be near one. r²SCAN puts the filled 5f levels of uranium too high and the empty ones too low, which can close a gap, and then makes its magnetic order and spin polarisation unreliable.", "The ground state's bands, in r²SCAN, touch or overlap only slightly, and that functional can close a real gap.", "Spin–orbit coupling takes the ground state's density of states at the Fermi level from 0.07 to 0.09 per eV per atom."]}}